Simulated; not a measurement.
{"material": "amorphous SiO₂/largely crystalline HfO₂ with an oxide layer of 50% Ge and 50% Li, at 3.6×10¹⁴ cations/cm²", "family": "thinner and thicker dipole layers between amorphous silica and largely crystalline hafnia", "design": {"dopant": "Li", "codopant": "Ge", "share": 50, "cations": 4}, "added_cations_1e14_per_cm2": {"Ge": 1.81, "Li": 1.81}, "method": "Learned potentials made this structure. NEP89 quenched the two films, and PET-MAD relaxed them, and then, with every mass set to 25 u, melted the middle of the stack at 5000 K, held it at 3200 K for 4.5 ps, cooled it to 1400 K in 9 ps and then to 100 K, and relaxed it. r²SCAN at 500 eV (PAW, Γ point, dipole correction) then relaxed it for up to 12 steps, towards 0.12 eV/Å. Atoms tagged 0 stayed where the potentials put them, and those tagged 2 moved as one body. The undoped stacks' and crystalline oxides' values were calculated beforehand in the DFT code, with the same PAW files. A threshold shift is the vacuum step of a blank, which is the same stack with a layer of HfO₂, less this stack's. The blank's layer has as many cations as this one. What HSE06 adds to the blank is taken from a blank with eight. No cell was tested for whether bonds still join the silica to the hafnia.", "check_against_measurements": "At this dose the method failed its check. With La, Al and Y, mean shifts from the blank were 0.165 V off, where predicting no shift gives 0.166, though the three came out in the measured order. From the stack with no layer, which wasn't the check's zero, they were 0.05 V off. The measured values were interpolated or scaled from other doses, and the other elements and quantities are unchecked at this one. No measured shift was compared for Ge. No measured shift was compared for Li.", "limits": "There is no silicon channel, gate metal or fixed charge, and the layer was put at the interface by hand. The potentials have no explicit long-range electrostatics. PET-MAD's energies favour large dipoles more than r²SCAN's do, so it probably exaggerates differences between layers. The slab's free faces can set its gap. The melt's height is fixed by an assumed volume for each oxide, which the added thickness mostly repeats.", "note": "This is one small glass. Its step scatters from glass to glass by 0.6 to 1.2 V, depending on the layer, so only the mean of many is a prediction. A state's shares are as the DFT code divides it among the atoms, and another division would give other shares.", "zero_of_the_shifts": "The blank only adds HfO₂ to HfO₂, which should shift nothing, yet its vacuum step lies 0.21 ± 0.05 V from that of the stack with no layer, for an unknown cause. So the zero of these shifts is unsure by about that much, and those from the blank were mostly more negative than the measured ones.", "threshold_shift_of_all_cells_V": {"mean": -0.476, "standard_error": 0.076, "cells": 126, "mean_from_the_stack_with_no_layer": -0.257}, "r2SCAN": {"vacuum_step_hafnia_less_silica_eV": -0.971, "slab_gap_eV": 4.191, "highest_filled_state_shares": {"O": 0.93, "Si": 0.0, "Hf": 0.05, "Ge": 0.0, "Li": 0.02}, "lowest_empty_state_shares": {"O": 0.39, "Si": 0.0, "Hf": 0.6, "Ge": 0.01, "Li": 0.0}, "threshold_shift_V": -1.021, "largest_force_left_eV_per_angstrom": 0.072, "dopants": {"Ge": {"effective_coordination_number": 5.27, "oxygen_bond_angstrom": 1.856, "share_of_its_oxygens_on_Si": 0.0, "share_of_its_oxygens_on_Hf": 1.0}, "Li": {"effective_coordination_number": 3.33, "oxygen_bond_angstrom": 1.95, "share_of_its_oxygens_on_Si": 0.14, "share_of_its_oxygens_on_Hf": 1.0}}, "Si_O_Si_bridges": 45, "oxygens_on_one_Si": 6, "O_O_bonds": 0}, "structure_from_the_learned_potentials": {"cell_angstrom": [10.5, 10.5, 27.0], "elements": "O O O Si O Si O Si O O O Si Si O Si O Si O O Si O O O Si Si O O O Si Si O Si O Si O Si O Si O Si O O Si O Si O O O O Si O O O O O O O O O O Si O Si O Si O O O O O Si O Hf Hf O Hf O O O O O O Hf O Hf Hf O Hf O Hf O O O O O Hf Hf Hf O O Hf O Hf O O O O Hf Hf O O O Hf O O O Hf O O Hf O O O Hf O O O O O O Hf O Hf O O O Hf O O Hf O O Hf O O Ge Li O O O Li O Ge", "tags": "111010011010001111101001000000111001010101100100101101010011110010001110222112122122121111221112111212121121212122121122212221212111212212121221111111111", "positions_angstrom": [[2.407, 5.857, 9.725], [3.248, 10.209, 11.939], [4.37, 0.41, 9.608], [3.048, 6.274, 8.301], [5.956, 6.205, 9.806], [3.704, 4.766, 5.836], [3.866, 1.414, 7.346], [4.426, 0.569, 11.22], [10.101, 5.466, 17.23], [5.513, 8.206, 5.221], [6.701, 5.193, 12.058], [8.765, 9.824, 6.154], [5.03, 0.634, 8.163], [2.208, 0.648, 5.397], [2.318, 8.933, 11.491], [5.784, 10.353, 11.68], [5.674, 7.424, 8.82], [8.148, 9.694, 11.171], [8.523, 1.45, 9.687], [8.962, 6.721, 6.345], [4.878, 2.438, 16.274], [8.94, 5.704, 7.625], [10.147, 10.12, 5.309], [2.517, 6.015, 11.334], [7.987, 1.631, 8.14], [7.657, 6.452, 5.374], [0.04, 3.918, 8.782], [5.44, 9.821, 7.272], [5.764, 9.775, 5.664], [8.961, 4.293, 8.421], [3.138, 7.525, 11.505], [6.668, 9.114, 11.119], [1.026, 1.351, 9.112], [3.611, 1.467, 5.746], [2.461, 5.691, 5.233], [7.0, 6.551, 12.975], [8.666, 0.412, 7.344], [0.124, 1.907, 12.385], [1.766, 6.825, 7.48], [0.932, 10.215, 8.96], [6.324, 6.992, 7.418], [7.953, 4.44, 9.724], [3.881, 3.48, 10.805], [6.371, 1.542, 8.213], [6.106, 6.777, 5.813], [10.233, 0.562, 11.583], [8.414, 3.063, 7.491], [5.112, 5.533, 5.41], [1.856, 9.334, 9.986], [1.471, 6.856, 5.871], [6.222, 8.744, 9.59], [9.945, 9.75, 9.367], [4.819, 0.511, 5.069], [3.451, 4.732, 11.782], [8.879, 8.308, 6.75], [5.366, 3.77, 10.201], [3.632, 4.993, 7.456], [3.628, 3.132, 5.423], [1.153, 5.96, 12.193], [0.595, 2.969, 11.239], [9.171, 0.152, 10.44], [6.682, 7.799, 11.993], [1.202, 9.896, 5.816], [1.726, 8.403, 5.336], [6.549, 4.873, 10.467], [1.096, 9.805, 7.42], [4.09, 7.516, 8.499], [7.354, 10.024, 5.337], [9.355, 2.416, 13.208], [2.665, 3.24, 9.725], [1.055, 2.899, 9.665], [10.402, 6.494, 5.603], [4.13, 9.436, 21.497], [9.387, 9.431, 21.509], [5.277, 0.682, 21.931], [2.754, 9.512, 17.699], [1.776, 4.15, 18.272], [0.351, 2.43, 20.112], [2.172, 2.892, 16.139], [5.603, 5.934, 20.112], [5.273, 4.185, 21.926], [4.066, 7.843, 17.31], [4.126, 5.932, 21.496], [8.133, 2.431, 19.926], [5.405, 0.483, 15.758], [1.468, 0.682, 20.394], [7.26, 4.186, 18.335], [3.282, 5.85, 17.778], [10.153, 2.795, 16.985], [8.297, 6.115, 17.897], [0.354, 9.432, 20.114], [8.128, 5.934, 19.925], [1.818, 0.774, 18.305], [6.506, 9.307, 16.208], [4.668, 5.62, 16.279], [1.463, 7.681, 20.39], [5.899, 4.086, 16.784], [8.171, 9.633, 17.666], [7.552, 2.926, 16.142], [2.837, 0.687, 21.87], [2.095, 10.264, 14.145], [0.03, 7.677, 21.924], [3.241, 2.345, 17.742], [5.273, 7.683, 21.927], [1.631, 9.84, 16.02], [6.938, 0.745, 18.182], [8.091, 0.683, 21.887], [5.829, 7.362, 16.18], [4.128, 2.432, 21.499], [6.062, 6.902, 14.244], [2.876, 5.929, 19.907], [0.277, 7.422, 15.133], [1.464, 4.18, 20.392], [2.882, 9.443, 19.909], [4.116, 2.097, 11.654], [5.608, 9.435, 20.117], [8.512, 2.153, 17.905], [1.874, 5.795, 16.389], [2.833, 4.184, 21.865], [9.385, 2.428, 21.509], [0.348, 5.93, 20.109], [3.974, 10.322, 14.617], [8.088, 7.683, 21.882], [6.718, 4.183, 20.408], [0.03, 4.179, 21.926], [8.789, 0.356, 15.997], [2.88, 2.43, 19.908], [1.319, 1.519, 13.458], [2.834, 7.684, 21.859], [9.431, 7.883, 17.46], [10.456, 6.04, 13.79], [9.508, 0.488, 18.345], [9.382, 5.929, 21.508], [6.957, 7.67, 18.204], [8.087, 4.182, 21.882], [8.137, 9.44, 19.926], [8.271, 1.743, 14.741], [0.034, 0.68, 21.929], [1.577, 7.666, 18.149], [6.722, 0.684, 20.411], [4.385, 4.078, 18.202], [5.607, 2.433, 20.118], [6.718, 7.684, 20.409], [0.374, 4.403, 14.8], [8.576, 6.385, 13.355], [0.83, 4.096, 16.61], [1.878, 3.166, 14.328], [7.179, 5.81, 16.326], [1.372, 8.937, 12.814], [6.557, 1.106, 14.255], [0.372, 0.838, 17.042], [4.155, 0.386, 17.458], [0.47, 7.048, 16.836]]}, "structure_after_r2SCAN": {"cell_angstrom": [10.5, 10.5, 27.0], "elements": "O O O Si O Si O Si O O O Si Si O Si O Si O O Si O O O Si Si O O O Si Si O Si O Si O Si O Si O Si O O Si O Si O O O O Si O O O O O O O O O O Si O Si O Si O O O O O Si O Hf Hf O Hf O O O O O O Hf O Hf Hf O Hf O Hf O O O O O Hf Hf Hf O O Hf O Hf O O O O Hf Hf O O O Hf O O O Hf O O Hf O O O Hf O O O O O O Hf O Hf O O O Hf O O Hf O O Hf O O Ge Li O O O Li O Ge", "tags": "111010011010001111101001000000111001010101100100101101010011110010001110222112122122121111221112111212121121212122121122212221212111212212121221111111111", "positions_angstrom": [[2.424, 5.818, 9.705], [3.112, 10.222, 11.876], [4.372, 0.389, 9.602], [3.048, 6.274, 8.301], [5.906, 6.156, 9.78], [3.704, 4.766, 5.836], [3.866, 1.414, 7.346], [4.367, 0.518, 11.217], [10.024, 5.496, 17.051], [5.513, 8.206, 5.221], [6.627, 5.128, 12.025], [8.765, 9.824, 6.154], [5.03, 0.634, 8.163], [2.208, 0.648, 5.397], [2.266, 8.881, 11.44], [5.638, 10.185, 11.717], [5.67, 7.403, 8.818], [8.058, 9.831, 11.187], [8.54, 1.49, 9.675], [8.962, 6.721, 6.345], [4.786, 2.452, 16.104], [8.94, 5.704, 7.625], [10.147, 10.12, 5.309], [2.539, 5.989, 11.307], [7.987, 1.631, 8.14], [7.657, 6.452, 5.374], [0.04, 3.918, 8.782], [5.44, 9.821, 7.272], [5.764, 9.775, 5.664], [8.961, 4.293, 8.421], [3.15, 7.508, 11.478], [6.653, 9.086, 11.098], [1.003, 1.332, 9.104], [3.611, 1.467, 5.746], [2.461, 5.691, 5.233], [6.965, 6.494, 12.904], [8.666, 0.412, 7.344], [0.086, 1.925, 12.338], [1.766, 6.825, 7.48], [0.894, 10.195, 8.956], [6.324, 6.992, 7.418], [7.942, 4.437, 9.711], [3.88, 3.434, 10.782], [6.371, 1.542, 8.213], [6.106, 6.777, 5.813], [10.248, 0.56, 11.546], [8.414, 3.063, 7.491], [5.112, 5.533, 5.41], [1.813, 9.262, 9.931], [1.471, 6.856, 5.871], [6.251, 8.721, 9.559], [9.9, 9.741, 9.367], [4.819, 0.511, 5.069], [3.457, 4.694, 11.755], [8.879, 8.308, 6.75], [5.355, 3.71, 10.155], [3.632, 4.993, 7.456], [3.628, 3.132, 5.423], [1.146, 5.938, 12.096], [0.618, 2.973, 11.214], [9.151, 0.18, 10.43], [6.822, 7.728, 11.875], [1.202, 9.896, 5.816], [1.726, 8.403, 5.336], [6.518, 4.828, 10.43], [1.096, 9.805, 7.42], [4.09, 7.516, 8.499], [7.354, 10.024, 5.337], [9.267, 2.456, 13.051], [2.673, 3.196, 9.696], [1.057, 2.885, 9.642], [10.402, 6.494, 5.603], [4.065, 9.458, 21.306], [9.321, 9.453, 21.318], [5.211, 0.705, 21.74], [2.681, 9.536, 17.537], [1.705, 4.187, 18.089], [0.285, 2.453, 19.921], [2.106, 2.922, 15.982], [5.537, 5.957, 19.921], [5.207, 4.208, 21.735], [3.995, 7.87, 17.163], [4.061, 5.954, 21.305], [8.067, 2.453, 19.735], [5.322, 0.492, 15.621], [1.402, 0.705, 20.203], [7.186, 4.198, 18.14], [3.203, 5.876, 17.594], [10.074, 2.834, 16.838], [8.21, 6.119, 17.704], [0.288, 9.455, 19.923], [8.062, 5.957, 19.734], [1.743, 0.806, 18.12], [6.432, 9.32, 16.021], [4.574, 5.65, 16.094], [1.397, 7.704, 20.199], [5.798, 4.11, 16.596], [8.102, 9.652, 17.472], [7.45, 2.945, 15.946], [2.771, 0.71, 21.678], [1.983, 10.232, 14.049], [-0.036, 7.699, 21.733], [3.173, 2.363, 17.57], [5.207, 7.705, 21.736], [1.498, 9.832, 15.9], [6.849, 0.763, 17.981], [8.025, 0.705, 21.696], [5.744, 7.387, 16.035], [4.062, 2.454, 21.308], [5.972, 6.922, 14.094], [2.81, 5.951, 19.716], [0.193, 7.453, 14.975], [1.398, 4.203, 20.2], [2.816, 9.466, 19.718], [4.113, 2.059, 11.649], [5.542, 9.458, 19.926], [8.416, 2.177, 17.702], [1.799, 5.838, 16.21], [2.768, 4.206, 21.674], [9.319, 2.451, 21.318], [0.282, 5.952, 19.918], [3.86, 10.281, 14.54], [8.022, 7.706, 21.691], [6.653, 4.206, 20.217], [-0.036, 4.202, 21.735], [8.667, 0.404, 15.799], [2.815, 2.453, 19.717], [1.247, 1.53, 13.432], [2.768, 7.707, 21.668], [9.347, 7.904, 17.29], [10.422, 6.046, 13.659], [9.421, 0.508, 18.138], [9.316, 5.951, 21.317], [6.876, 7.68, 18.011], [8.021, 4.204, 21.691], [8.071, 9.463, 19.735], [8.128, 1.763, 14.538], [-0.032, 0.702, 21.738], [1.501, 7.693, 17.979], [6.657, 0.706, 20.22], [4.314, 4.11, 18.026], [5.541, 2.455, 19.927], [6.652, 7.706, 20.218], [0.335, 4.41, 14.636], [8.517, 6.276, 13.319], [0.756, 4.117, 16.445], [1.871, 3.209, 14.184], [7.088, 5.822, 16.143], [1.287, 8.863, 12.73], [6.406, 1.144, 14.071], [0.296, 0.882, 16.874], [4.084, 0.404, 17.314], [0.391, 7.08, 16.674]]}, "run_times": ["melt and quench of 2 cells with the learned potential PET-MAD, 64 runs (153 atoms): 1,897 to 5,195 s each on 4 vCPUs (AMD EPYC, Intel Xeon).", "r²SCAN relaxation, 127 runs (153 atoms): 91 to 842 s each on 16 vCPUs (AMD EPYC, Intel Xeon).", "HSE06 single point, 4 runs (153 atoms): 380 to 517 s each on 16 vCPUs (AMD EPYC)."]}